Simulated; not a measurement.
{"formula": "GeAsSe", "space_group": "Pnna", "property": "point defect", "of": {"defect": "F on Se's site"}, "method": {"name": "HSE06 supercell at one k-point, with the atoms relaxed from where r²SCAN+rVV10 left them after a search in PBEsol, and corrected for its size, with r²SCAN+rVV10's changes of energy in a larger supercell of 96 atoms", "program": "VASP 6.6.1, with our DFT code for the band gap and the permittivities, and pydefect 0.10.1 for the correction", "known_error": "Twenty donors' levels were 0.13 eV from measured ones on average, but the eight deeper than 0.1 eV were 0.3 off and the worst 1.2; those tests had no larger supercell and no relaxation in the hybrid."}, "notes": ["Charges from +1 to −1 were calculated, in a supercell of 48 atoms whose images lie 10.2 Å apart. There, at one mean-value k-point, away from Γ, VASP relaxed nine defect structures with PBEsol, and then, with r²SCAN+rVV10, the best at each charge that the defect held. A relaxation stops, often at its first step in the second functional, once it is predicted to gain under 4 meV more in the first or 8 meV in the second, and that gain is counted. One that runs out of steps may have up to 50 meV left. The size correction (after Kumagai and Oba) uses a static permittivity of 7.4 to 12.9 by axis.", "Only the nearest neighbours are listed, so longer bonds may be left out.", "The remaining notes are on the crystal's structure and ground state.", "The gap in r²SCAN+rVV10 is typically 20 to 30% too narrow, by our tests."], "caution": "Some of these results are doubtful; see the notes after them.", "structure": {"cell": {"a": 5.085, "b": 10.188, "c": 11.907}, "sites": [["Ge", "4c", 0.25, 0, 0.2343], ["Ge", "4d", 0.7052, 0.25, 0.25], ["As", "8e", 0.0785, 0.5855, 0.8688], ["Se", "8e", 0.0716, 0.6566, 0.39]], "relaxed_in": "r²SCAN+rVV10", "starting_structure": "a measured one from the Crystallography Open Database"}, "values": {"host_band_gap_eV": 2.32, "stable_charges": [1, 0, -1], "transition_levels": [{"charges": "+1/0", "above_valence_band_eV": 1.29, "below_conduction_band_eV": 1.03}, {"charges": "0/-1", "above_valence_band_eV": 1.38, "below_conduction_band_eV": 0.94}], "capture_of_a_carrier": {"charge_before": 0, "captures": "hole", "zero_phonon_line_eV": 1.29, "relaxation_energy_eV": 0.69, "mean_phonon_energy_meV": 14, "huang_rhys_factor": 48.7, "classical_barrier_to_nonradiative_capture_eV": 0.13, "emission_peak_if_radiative_eV": 0.6, "emission_width_at_300_K_eV": 0.45}}, "ground_state": {"method": "r²SCAN+rVV10", "program": "our DFT code", "energy_above_hull_meV_per_atom": 0, "magnetic_order": "none"}, "notes_on_the_results": {"notes": ["VASP then relaxed the perfect cell and three of the defect's structures in HSE06, on the same lattice but without dispersion forces. The perfect cell's atoms moved by up to 0.03 Å, which gained 0.05 eV, and the defect's structures were given the same moves beforehand. The valence-band top is the perfect cell's highest level, moved by r²SCAN's step from its k-point to the true top. The gap of 2.32 eV is HSE06's by our DFT code on r²SCAN's structure, plus the 0.05 eV by which relaxing widened it at the cell's k-point.", "With r²SCAN+rVV10, VASP also relaxed the states that are stable or nearly so in a larger supercell, of 96 atoms whose images lie 14.4 Å apart, and corrected them likewise. That changed their energies by −0.12 eV at +1, −0.15 eV at 0 and −0.15 eV at −1. HSE06 wasn't run in that cell, and its energies at those charges are given the same changes.", "As the Fermi level rises through the gap, the defect's charge goes from +1 to 0, then −1. (+1/0) lies 1.29 eV above the valence-band top and 1.03 eV below the conduction-band bottom. (0/−1) lies 1.38 eV above the valence-band top and 0.94 eV below the conduction-band bottom.", "Counting from the valence-band top, the study from r²SCAN+rVV10's energies, in HSE06's gap of 2.27 eV on r²SCAN's structure, has (+1/0) at 1.16 eV; (0/−1) at 1.20 eV.", "At a charge of +1, it has 2 Ge at 1.93 to 2.07 Å, where Se had 2 Ge at 2.36 Å, and lies 0.8 Å off the site. At a charge of 0, with one unpaired electron and 43% of the atoms' spin on one Ge, it has 2 Ge at 1.82 to 2.55 Å, where Se had 2 Ge at 2.36 Å, and lies 0.8 Å off the site. At a charge of −1, it has 1 Ge at 1.86 Å, where Se had 2 Ge at 2.36 Å, and lies 1.1 Å off the site.", "The defect's own relaxation in HSE06 gained 0.01 eV at +1, 0.03 eV at 0 and 0.02 eV at −1.", "At a charge of 0 the defect can capture a hole from the valence-band top, which frees 1.29 eV. The atoms then move, by 7.0 amu^½ Å in mass-weighted distance, and give 0.69 eV to phonons, so the emission peaks at 0.60 eV. By the forces that set off that motion, the phonons' mean energy is 14 meV, and so the Huang–Rhys factor is 49. That makes the band 0.23 eV wide at half its height in the cold, and 0.45 eV at 300 K. The two states' parabolas cross 0.13 eV up, which is the classical barrier to capture without light. Any error in HSE06's gap passes into these energies. Stiff modes rule the phonons' mean energy, so the Huang–Rhys factor is a lower bound. In our one test, HSE06 put the emission of C in GaN 0.6 eV too low.", "The charge 0 is stable by only 0.04 eV, which is within this method's error, so it may not be stable at all."]}, "run_times": {"this_property": ["Our DFT code, r²SCAN single point (24 atoms, 16 k-points): 13 s on 4 vCPUs (AMD EPYC).", "Our DFT code, r²SCAN single point (24 atoms, 72 k-points): 9 s on 16 vCPUs (AMD EPYC).", "Our DFT code, r²SCAN single point with band energies, 3 runs (24 atoms, 16 k-points): from 11 s (bands at 36 k-points) to 13 s (bands at 52 k-points) on 16 vCPUs (AMD EPYC), summing to 36 s.", "Our DFT code, r²SCAN single point with band energies (24 atoms, 32 k-points, bands at 4 k-points): 28 s on 4 vCPUs (AMD EPYC).", "Our DFT code, HSE06 single point with band energies (24 atoms, 20 k-points, bands at 10 k-points): 6.6 min on 32 vCPUs (AMD EPYC).", "Our DFT code, r²SCAN DFPT Γ-point phonons, permittivity and Born charges with their ground state (24 atoms, 36 k-points, further k-points of its own for the field's response): 2.3 min on 16 vCPUs (AMD EPYC).", "pydefect, finite-size charge corrections, 14 runs: 2 to 3 s each on 4 vCPUs, summing to 32 s.", "Its runs, timed or not, include those on the perfect crystal, and the semilocal search for the defect's structures."]}}